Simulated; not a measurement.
{"formula": "CaCN2", "space_group": "Pnma", "property": "band gap under pressure", "method": {"name": "r²SCAN, from cells of slightly less and more volume with the shape and atoms relaxed, at 0 K", "program": "dft", "known_error": "In our tests of r²SCAN on nine mostly stiff crystals without moments, the gap's dE/d ln V was on average 1.0 eV from the measured one and its dE/dP 7 meV per GPa, though a soft crystal's error per GPa can be many times that."}, "notes": ["The remaining notes are on the crystal's structure and ground state.", "The gap in r²SCAN is typically 20 to 30% too narrow, by our tests."], "caution": "Some of these results are doubtful; see the notes after them.", "structure": {"cell": {"a": 11.816, "b": 3.678, "c": 5.167}, "sites": [["Ca", "4c", 0.1303, 0.25, 0.0939], ["C", "4c", 0.3782, 0.25, 0.0964], ["N", "4c", 0.3236, 0.25, 0.8936], ["N", "4c", 0.4288, 0.25, 0.3036]], "relaxed_in": "r²SCAN", "starting_structure": "a calculated one from the Alexandria database"}, "values": {"gap_slope_with_pressure_meV_per_GPa": null, "gap_slope_with_log_volume_eV": null, "least_direct_gap_slope_with_log_volume_eV": 0.58, "hydrostatic_bulk_modulus_GPa": 65.1}, "ground_state": {"method": "r²SCAN", "program": "dft", "energy_above_hull_meV_per_atom": 9, "band_gap_eV": 4.57, "magnetic_order": "none"}, "notes_on_the_results": {"notes": ["With 2% less and more volume (steps of 0.02 in ln V), and the shape and atoms relaxed, the pressure changes by +1.35 and −1.25 GPa, which is a bulk modulus of 65.1 GPa. Each 1% of volume changes a by 0.28%, b by 0.41% and c by 0.31%.", "The r²SCAN gap changes by +14 meV when squeezed and by −87 meV when stretched. Those make no single slope, as the bottom of the conduction bands moves to another k-point when squeezed. The squeezed side alone gives a dE/d ln V of −0.68 eV and the stretched side −4.35, and neither counts as a result.", "The least direct gap changes by −12 meV when squeezed and by +11 meV when stretched, so its dE/d ln V is 0.58 eV and its dE/dP is −9.0 meV per GPa.", "A slope of under 1 eV in the volume is within the method's error, so even its sign is unsure.", "The remaining notes are on the crystal's structure and ground state.", "The crystal lies 9 meV per atom above another structure of this formula, a measured one (COD 1539973) in space group R-3m."]}, "run_times": {"this_property": ["r²SCAN relaxation in a fixed cell, 6 runs (16 atoms, 180 k-points): from 9 s (2 steps) to 20 s (4 steps) on 16 vCPUs, summing to 78 s.", "r²SCAN single point with band energies, 3 runs (16 atoms): from 12 s (48 k-points, bands at 39 k-points) to 25 s (40 k-points, bands at 34 k-points) on 4 vCPUs (AMD EPYC), summing to 50 s.", "Together these used 24 vCPU-minutes."]}}